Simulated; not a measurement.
{"formula": "CoC6N6H3", "space_group": "P-31m", "property": "elastic stiffness", "method": {"name": "r²SCAN, from the stresses under strains of about 1% with the atoms relaxed, at 0 K", "program": "dft", "known_error": "In our tests of r²SCAN on semiconductors and insulators without moments, the bulk modulus was typically 6% from the measured one (167 crystals), and the shear modulus 4%, mostly too high (57)."}, "notes": ["The constants are the independent ones, in Voigt's notation, with x along a and y in the plane of a and b.", "The first three moduli are a polycrystal's, as Hill's means of Reuss's and Voigt's bounds, and they give the sound speeds and the Debye temperature. The hydrostatic bulk modulus is a single crystal's, in the limit of zero pressure. The minimum conductivity is Cahill's estimate of what vibrations alone would carry in the same solid fully disordered, at high temperature, and isn't the crystal's.", "An elastically stable crystal can still have unstable vibrations.", "The remaining notes are on the crystal's structure and ground state.", "The gap in r²SCAN is typically 20 to 30% too narrow, by our tests."], "caution": "Some of these results are doubtful; see the notes after them.", "values": {"bulk_modulus_GPa": 54.5, "shear_modulus_GPa": 26.6, "young_modulus_GPa": 68.6, "poisson_ratio": 0.29, "elastically_stable": true, "elastic_constants_GPa": {"C11": 76.3, "C12": 25.1, "C13": 71.4, "C33": 132, "C44": 77.6, "C15": 38.6}, "density_g_per_cm3": 1.82, "hydrostatic_bulk_modulus_GPa": 39.9, "bulk_modulus_bounds_GPa": [39.9, 69.0], "shear_modulus_bounds_GPa": [9.2, 44.0], "universal_anisotropy_index": 20, "bulk_over_shear_modulus": 2.05, "young_moduli_along_x_y_z_GPa": [16.8, 16.8, 31.8], "linear_compressibilities_along_x_y_z_per_TPa": [18.9, 18.9, -12.8], "longitudinal_sound_speed_km_per_s": 7.03, "transverse_sound_speed_km_per_s": 3.82, "mean_sound_speed_km_per_s": 4.26, "debye_temperature_K": 548, "minimum_lattice_thermal_conductivity_W_per_m_K": 1.5}, "structure": {"cell": {"a": 6.403, "c": 5.601}, "sites": [["Co", "1a", 0, 0, 0], ["C", "6k", 0.2369, 0, 0.1952], ["N", "6k", 0.3783, 0, 0.3228], ["H", "3g", 0.5, 0, 0.5]], "relaxed_in": "r²SCAN", "starting_structure": "a calculated one from the Materials Project"}, "ground_state": {"method": "r²SCAN", "program": "dft", "energy_above_hull_meV_per_atom": 391, "magnetic_order": "none"}, "notes_on_the_results": {"notes": ["The crystal is so anisotropic that its polycrystal's moduli are only a rough guide."]}, "run_times": {"this_property": ["r²SCAN relaxation in a fixed cell for the elastic constants, 5 runs (16 atoms, 5×5×5 k-mesh): from 7 s to 18 s (both of those: 5 steps) on 16 vCPUs, summing to 61 s."]}}